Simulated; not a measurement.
{"reaction": "InMe3(PMe3) → InMe3 + PMe3", "what": "Loss of PMe3 from trimethyl(trimethylphosphine)indium as a neutral molecule, in the gas", "ligands": {"Me": "methyl", "PMe3": "trimethylphosphine"}, "about": "Each species is calculated as one uncharged molecule in vacuum, in its lowest form found, whatever its form in a real solid, liquid or vapour. Molecules are chosen to fill series, and some have never been made.", "series": ["Loss of PMe3 from MMe3(PMe3) as a neutral molecule, in the gas", "Loss of L from InMe3L as a neutral molecule, in the gas", "Loss of PMe3 from In(PMe3)Z3 as a neutral molecule, in the gas"], "method": {"program": "The DFT code, in Gaussian basis sets, with all electrons and scalar relativity (X2C).", "structures": "Shapes, conformers and spins were searched with the learned potential OrbMol-v2. The lowest few of each spin were then relaxed in PBE0-D3(BJ), which also gave the harmonic vibrations. That used x2c-TZVPPall on C and H, and the energies' basis on other atoms.", "energies": "Single points on those structures, each with a search for lower electronic states, in x2c-TZVPPall (quadruple zeta from K on) with added diffuse functions, and with no counterpoise correction. Open shells are unrestricted, and so is a singlet where that lowers it. Each species has the spin that is lowest in ωB97M-V, which is the main method. ωB97M(2) is a double hybrid.", "CCSD(T)": "On restricted Hartree–Fock orbitals, in x2c-TZVPPall, plus MP2's change on going to x2c-QZVPPall with added diffuse functions. Hf to Hg instead have cc-pwCVTZ-PP and cc-pwCVQZ-PP, with core potentials. The valence is correlated, with any shells just under it, and the rest is frozen. It isn't extrapolated to a complete basis.", "thermal_terms": "An ideal gas at 1 bar, of rigid rotors with PBE0-D3(BJ)'s unscaled harmonic vibrations. The entropy of modes under about 100 cm⁻¹ is damped by Grimme's formula. Only one conformer counts, so entropies and free energies of floppy molecules are rough. All the methods share these terms, and the spin–orbit shift.", "charges_and_bond_orders": "Intrinsic charges and spin populations come from the DFT code's own form of intrinsic atomic orbitals, and bond orders are Wiberg–Mayer indices in similar orbitals.", "spin_orbit_coupling": "Its shift is that of self-consistent two-component PBE0, in a triple-zeta basis with spin–orbit core potentials on heavy atoms. A light degenerate radical has its first-order lowering instead, and a free F, Cl or Br atom has its hydride's shift plus that lowering (an atom's from the DFT code's built-in PBE atom)."}, "check_against_measurements": "On 25 measured binding enthalpies of neutral ligands (mostly CO on transition metals, and amines and ethers on group 13), ωB97M-V is off by a mean of 13 kJ/mol (12%), and misses the marks that were set beforehand. Its changes between like molecules are 52% off, and 23 of the 27 clear ones have the right sign. The other methods' mean errors are PBE0-D3(BJ) 14% (a miss), r²SCAN-D4 17% (a miss), ωB97M(2) 27% (a miss), CCSD(T) 9.9% on 18. CCSD(T)'s leaves out 2 cases with a free Cu atom or opposed spins, withheld by a rule made after this check showed that such values can be far off.", "check_of_the_search": "Of 139 random reactions that were searched again, with 2.5 times the effort and other random starts, 0 of 263 species and 2 of 32 saddles came out over 4 kJ/mol lower. The largest fall in a barrier was 41 kJ/mol (13%). The reaction enthalpies moved by a mean of 0.1 kJ/mol (0.04%). That leaves out 1 whose repeat hadn't ended.", "products_less_reactants": {"enthalpy_at_298_K_kJ_per_mol": {"ωB97M-V": 65.9, "PBE0-D3(BJ)": 73.3, "r²SCAN-D4": 71.1, "ωB97M(2)": 68.8, "CCSD(T)": 67.8}, "agreement": "The 5 values agree on its sign. They span 7 kJ/mol, or 11% of ωB97M-V's.", "its_parts_kJ_per_mol": {"ωB97M-V electronic energy": 71.8, "spin–orbit shift": -0.1, "PBE0-D3(BJ) zero-point energy": -4.0, "heating to 298 K": -1.8}, "PBE0-D3(BJ)_entropy_at_298_K_J_per_mol_K": 152, "ωB97M-V_Gibbs_energy_at_1_bar_kJ_per_mol": {"298 K": 21, "500 K": -13, "700 K": -46}, "D3(BJ)_dispersion's_part_of_PBE0's_value_kJ_per_mol": 19.5}, "the_broken_bond_in_PBE0-D3(BJ)": {"ligand": "PMe3", "distances_Å": {"In–P": 2.715}, "bond_order": 0.53, "relaxed_force_constant_N_per_m": 52, "ligand's_intrinsic_charge_e": 0.35, "ligand's_Bader_charge_e": 0.17, "electronic_energy_to_part_the_unrelaxed_fragments_kJ_per_mol": 95, "their_relaxation_afterwards_kJ_per_mol": {"the rest": -11, "the ligand": -6}}, "ceilings_on_the_rate": {"method": "A rough ceiling, as no path was searched: the equilibrium constant, times the rate at which the two products would rejoin if every collision of hard spheres 5 Å across did so, and at most kT/h. A barrier to rejoining, a change of spin or the need to line up makes the real rate lower, perhaps by powers of ten. It's the forward rate alone, in the high-pressure limit, so a small molecule at a reactor's pressure can be far slower, and a surface far faster. The rates aren't checked against measurements, and an error of 10 kJ/mol changes one 8-fold at 300 °C. The methods share their entropies, whose error can be tenfold too, and isn't in the spread.", "200 °C": {"log10_of_the_rate_per_s": {"ωB97M-V": 10.6, "PBE0-D3(BJ)": 9.8, "r²SCAN-D4": 10.1, "ωB97M(2)": 10.3, "CCSD(T)": 10.4}, "spread_across_methods_in_powers_of_ten": 0.8, "in_ωB97M-V": {"set_by": "the products' parting", "ΔH_kJ_per_mol": 63, "log10_of_the_prefactor_of_exp(−ΔH/RT)_per_s": 17.6}}, "300 °C": {"log10_of_the_rate_per_s": {"ωB97M-V": 11.9, "PBE0-D3(BJ)": 11.3, "r²SCAN-D4": 11.5, "ωB97M(2)": 11.7, "CCSD(T)": 11.8}, "spread_across_methods_in_powers_of_ten": 0.7, "in_ωB97M-V": {"set_by": "the products' parting", "ΔH_kJ_per_mol": 62, "log10_of_the_prefactor_of_exp(−ΔH/RT)_per_s": 17.6}}, "400 °C": {"log10_of_the_rate_per_s": {"ωB97M-V": 12.8, "PBE0-D3(BJ)": 12.3, "r²SCAN-D4": 12.4, "ωB97M(2)": 12.6, "CCSD(T)": 12.7}, "spread_across_methods_in_powers_of_ten": 0.6, "in_ωB97M-V": {"set_by": "the products' parting", "ΔH_kJ_per_mol": 60, "log10_of_the_prefactor_of_exp(−ΔH/RT)_per_s": 17.5}}}, "species": [{"species": "InMe3(PMe3)", "name": "trimethyl(trimethylphosphine)indium", "formula": "C6H18InP", "spin": "singlet", "starts_relaxed": {"by the learned potential": 40, "by DFT, until clearly higher": 3}, "in_PBE0-D3(BJ)": {"bonds_to_the_centre": [{"ligand": "Me", "count": 3, "distances_Å": {"In–C": 2.184}, "bond_order": 0.82, "relaxed_force_constant_N_per_m": 170, "ligand's_intrinsic_charge_e": -0.37}, {"ligand": "PMe3", "count": 1, "distances_Å": {"In–P": 2.715}, "bond_order": 0.53, "relaxed_force_constant_N_per_m": 52, "ligand's_intrinsic_charge_e": 0.35}], "angles_degrees": {"C–In–C": [118], "C–In–P": [98]}, "centre's_charge_e": {"intrinsic": 0.76, "Bader": 1.2}, "dipole_moment_D": 5.12, "highest_filled_level_eV": -6.32, "orbital_gap_eV": 5.83, "zero_point_energy_kJ_per_mol": 575.7, "entropy_at_298_K_J_per_mol_K": 542, "strongest_harmonic_infrared_bands_[cm⁻¹,km/mol]": [[487, 85], [696, 147], [714, 81], [3040, 96], [3127, 115]], "atoms_Å": "In 0.000 0.000 0.000; C 1.427 -1.411 -0.861; H 1.213 -2.425 -0.515; H 1.374 -1.415 -1.952; H 2.450 -1.170 -0.564; C -1.998 0.111 -0.876; H -2.501 1.038 -0.593; H -2.611 -0.720 -0.521; H -1.961 0.055 -1.966; C 0.243 0.565 2.097; H 1.292 0.744 2.341; H -0.328 1.464 2.336; H -0.115 -0.237 2.746; C 0.036 3.771 -0.811; P 1.012 2.263 -1.107; C 1.186 2.225 -2.919; C 2.678 2.722 -0.535; H -0.969 3.630 -1.208; H -0.046 3.939 0.263; H 0.491 4.646 -1.280; H 1.839 1.398 -3.198; H 0.208 2.049 -3.369; H 1.599 3.159 -3.306; H 2.658 2.862 0.546; H 3.032 3.638 -1.012; H 3.370 1.909 -0.758"}}, {"species": "InMe3", "name": "trimethylindium (TMIn)", "formula": "C3H9In", "spin": "singlet", "starts_relaxed": {"by the learned potential": 16, "by DFT, until clearly higher": 1}, "in_PBE0-D3(BJ)": {"bonds_to_the_centre": [{"ligand": "Me", "count": 3, "distances_Å": {"In–C": 2.163}, "bond_order": 0.84, "relaxed_force_constant_N_per_m": 185, "ligand's_intrinsic_charge_e": -0.34}], "angles_degrees": {"C–In–C": [119, 120, 121]}, "centre's_charge_e": {"intrinsic": 1.01, "Bader": 1.24}, "dipole_moment_D": 0.01, "highest_filled_level_eV": -7.01, "orbital_gap_eV": 6.14, "zero_point_energy_kJ_per_mol": 276.3, "entropy_at_298_K_J_per_mol_K": 379, "strongest_harmonic_infrared_bands_[cm⁻¹,km/mol]": [[504, 98], [710, 58], [732, 129], [3048, 50], [3151, 37]], "atoms_Å": "In 0.000 0.000 0.000; C -2.082 -0.588 -0.001; H -2.201 -1.500 0.588; H -2.418 -0.807 -1.016; H -2.722 0.183 0.427; C 0.680 1.683 1.179; H -0.148 2.204 1.658; H 1.224 2.389 0.549; H 1.369 1.337 1.953; C 1.444 -1.121 -1.160; H 2.089 -1.691 -0.488; H 0.962 -1.818 -1.846; H 2.083 -0.446 -1.732"}}, {"species": "PMe3", "name": "trimethylphosphine", "formula": "C3H9P", "smiles": "CP(C)C", "spin": "singlet"}], "run_times": ["search over shapes, conformers and spins, with the learned potential OrbMol-v2, 3 runs (13 to 26 atoms): 17 to 230 s each on 4 vCPUs (AMD EPYC).", "PBE0-D3(BJ) relaxations and vibrations, in the DFT code (26 atoms): 519 s on 8 vCPUs (AMD EPYC).", "single points in four functionals, with PBE0's charges and bond orders, in the DFT code (26 atoms): 279 s on 8 vCPUs (AMD EPYC).", "PBE0-D3(BJ) relaxations and vibrations, in the DFT code, 2 runs (13 atoms): 23 to 58 s each on 4 vCPUs (AMD EPYC).", "single points in four functionals, with PBE0's charges and bond orders, in the DFT code, 2 runs (13 atoms): 56 to 92 s each on 4 vCPUs (AMD EPYC).", "PBE0 single points without and with spin–orbit coupling, in the DFT code (26 atoms): 20 s on 8 vCPUs (AMD EPYC).", "CCSD(T) in a triple-zeta basis, and MP2 in a quadruple-zeta one, in the DFT code (26 atoms): 25 s on one H200.", "PBE0 single points without and with spin–orbit coupling, in the DFT code, 2 runs (13 atoms): 5 s each on 4 vCPUs (AMD EPYC).", "CCSD(T) in a triple-zeta basis, and MP2 in a quadruple-zeta one, in the DFT code, 2 runs (13 atoms): 18 to 23 s each on 16 vCPUs (AMD EPYC).", "PBE0-D3(BJ) single points of the two unrelaxed fragments, in the DFT code (13 atoms): 11 s on 8 vCPUs (AMD EPYC)."]}